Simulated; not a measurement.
{"formula": "SrFe3(P2O7)2", "space_group": "P2_1/c", "property": "surface energy and band edges", "of": {"face": "(0 1 0)", "termination": "O (out of FeO2), with O at 1.23 Å, P at 1.32 Å, O at 1.52 Å, FeO (out of FeO2) at 1.93 Å and O at 2.05 Å beneath it as cut"}, "method": {"name": "r²SCAN+U (U = 2.5 eV on Fe) on a slab, with HSE06 for the band edges that are marked so", "program": "dft", "known_error": "Magnets with a gap are untested, and on ten faces of other crystals ionisation energies were on average 0.8 eV too low in r²SCAN and 0.4 eV off in HSE06, and up to 1.7 and 1.1 too low. No slab in those tests had a U."}, "notes": ["The slab was started in the crystal's magnetic order, and no other was tried at the face.", "The band edges are the crystal's own, and leave out the face's states in the gap.", "The moments are sizes, for each element's outermost atoms, however deep those lie. Each is within a sphere whose radius is about 0.4 of its atom's shortest bond, so a change in that bond at the face changes the value by that alone.", "The cut isn't flat, but goes round some atoms.", "The cut breaks 8.9 Fe–O (2.10 to 2.28 Å) and 5.9 Sr–O (2.58 to 2.67 Å) bonds per nm², for the two new faces together.", "The slab is bare and stoichiometric. A learned potential (PET-OMat) chose its cut and starting positions, from which r²SCAN+U relaxed it, with its middle held. A reconstruction may have been missed.", "The remaining notes are on the crystal's structure and ground state.", "In our tests on oxides, the gap in r²SCAN with a U missed measured ones by 0.5 eV on average, and was about as often too wide as too narrow.", "r²SCAN+U can choose the wrong magnetic order, or give one to a crystal that really has none."], "caution": "Some of these results are doubtful; see the notes after them.", "structure": {"cell": {"a": 7.569, "b": 7.756, "c": 9.605, "beta": 112.14}, "sites": [["Sr", "2a", 0, 0, 0], ["Fe", "2b", 0.5, 0, 0], ["Fe", "4e", 0.3104, 0.1236, 0.4715], ["P", "4e", 0.1026, 0.0544, 0.7033], ["P", "4e", 0.3875, 0.7048, 0.1932], ["O", "4e", 0.0971, 0.5108, 0.8049], ["O", "4e", 0.1171, 0.1789, 0.5876], ["O", "4e", 0.184, 0.6302, 0.1794], ["O", "4e", 0.2245, 0.1116, 0.865], ["O", "4e", 0.3416, 0.6246, 0.6099], ["O", "4e", 0.4713, 0.578, 0.1141], ["O", "4e", 0.5002, 0.7163, 0.3618]], "relaxed_in": "r²SCAN+U (U = 2.5 eV on Fe)", "starting_structure": "a calculated one from the Materials Project", "slab": {"atoms": 132, "thickness_A": 23.3, "surface_cell": {"a": 7.57, "b": 9.61, "gamma": 67.9}}}, "values": {"surface_energy_J_per_m2": 0.77, "ionisation_energy_eV": 7.26, "electron_affinity_eV": 3.91, "ionisation_energy_hse06_eV": 7.51, "electron_affinity_hse06_eV": 3.5, "gap_at_face_eV": 3.23, "filled_surface_states_above_valence_top_eV": 0.11, "tensile_surface_stress_averaged_over_directions_N_per_m": 0.0, "outer_atoms_move_out_from_slab_middle_A": {"O": 0.2}, "moment_within_spheres_of_topmost_atoms_μB": {"Fe": 3.38}, "their_moment_within_spheres_in_the_crystal_μB": {"Fe": 3.48}}, "ground_state": {"method": "r²SCAN+U", "program": "dft", "energy_above_hull_meV_per_atom": 0, "magnetic_order": "antiferromagnetic"}, "notes_on_the_results": {"notes": ["Those differ slightly, which adds to the error of any difference between the runs, and can by itself fail a check.", "In HSE06 the crystal and the slab may have their open shells in different states, so its band edges are less sure.", "In the slab's middle, the orbitals that have a U started from the crystal's own filling. Near its faces they went on from a thinner slab's, which had started from that too. The free atoms were slightly shaken. Some or all of the outer Fe ions ended in another filling than the crystal's. The outer ions' other fillings weren't searched, and one may lie lower."]}, "run_times": {"this_property": ["The learned potential PET-OMat, first guess at the structure, which DFT may not use (44 atoms): 9 s on 4 vCPUs (AMD EPYC).", "The learned potential PET-OMat, screening and relaxations of candidate slabs, 4 runs: from 3.8 min (at most 96 atoms, 1 face) to 16 min (at most 200 atoms, 7 faces) on 16 vCPUs, summing to 34 min.", "r²SCAN+U relaxation in a fixed cell, with its SCF unconverged, 2 runs (88 atoms, 6 k-points, spin-polarised, cell with vacuum): 22 min each on 16 vCPUs (AMD EPYC).", "r²SCAN+U relaxation in a fixed cell, 2 runs (88 atoms, 6 k-points, spin-polarised, cell with vacuum, 9 steps): 92 to 95 min each on 32 vCPUs (AMD EPYC).", "r²SCAN+U single point, 13 runs (spin-polarised): from 29 s (44 atoms, 36 k-points) to 4.1 min (132 atoms, 9 k-points, cell with vacuum) on 16 vCPUs (AMD EPYC), summing to 23 min.", "r²SCAN+U relaxation in a fixed cell, 8 runs (spin-polarised): from 66 s (44 atoms, 36 k-points, 7 steps) to 16 min (88 atoms, 6 k-points, cell with vacuum, 11 steps) on 16 vCPUs (AMD EPYC), summing to 45 min.", "r²SCAN+U single point with band energies, 5 runs (spin-polarised): from 21 s (44 atoms, 12 k-points, bands at 1 k-point) to 8.2 min (132 atoms, 9 k-points, bands at 17 k-points, cell with vacuum) on 16 vCPUs (AMD EPYC), summing to 23 min.", "HSE06 single point with band energies (44 atoms, 12 k-points, bands at 4 k-points, spin-polarised): 2.7 min on 16 vCPUs (AMD EPYC).", "HSE06 single point, with its SCF unconverged, 4 runs (88 atoms, 4 k-points, spin-polarised, cell with vacuum): 14 to 25 min each on 32 vCPUs (AMD EPYC), summing to 74 min.", "HSE06 single point, 2 runs (88 atoms, 4 k-points, spin-polarised, cell with vacuum): 2.5 to 3.2 h each on 32 vCPUs (AMD EPYC).", "Together these used 366 vCPU-hours.", "These runs were for 4 cuts of its faces together."]}}